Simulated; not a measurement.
{"formula": "Sc2O3", "space_group": "C2/m", "property": "vacancy", "of": {"defect": "O vacancy", "site": ["O", "4i", 0.2907, 0, 0.3785], "charge": 0}, "method": {"name": "r²SCAN supercell, relaxed in a fixed cell", "program": "dft", "known_error": "In 25 pure metals the vacancy's energy was 0.3 eV from the measured one on average and up to 1.1 eV off, and O's in twelve oxides 0.8 eV and up to 1.9; no alloy or metallic compound was checked, and of magnetic compounds only two oxides, whose O vacancies were 0.3 and 0.9 eV too high."}, "notes": ["It is in a supercell of 90 atoms that repeats every 10.2 Å.", "In the compound the chemical potential of O is at most its element's, and wherever it is lower, the vacancy costs less by as much.", "Only the neutral defect was calculated, though in a crystal with a gap a charged one may cost less.", "An element's sites are numbered in the order in which the structure lists them.", "The remaining notes are on the crystal's structure and ground state.", "The gap in r²SCAN is typically 20 to 30% too narrow, by our tests."], "caution": "The crystal's structure or ground state is in some doubt; see the notes after the results.", "structure": {"cell": {"a": 13.244, "b": 3.192, "c": 7.995, "beta": 100.61}, "sites": [["Sc", "4i", 0.1358, 0, 0.4867], ["Sc", "4i", 0.1917, 0, 0.1365], ["Sc", "4i", 0.4689, 0, 0.184], ["O", "2a", 0, 0, 0], ["O", "4i", 0.033, 0, 0.6586], ["O", "4i", 0.2907, 0, 0.3785], ["O", "4i", 0.3263, 0, 0.0349], ["O", "4i", 0.3741, 0, 0.7206]], "relaxed_in": "r²SCAN", "starting_structure": "a calculated one from the Open Quantum Materials Database"}, "values": {"formation_energy_with_its_atom_put_in_its_element_eV": 6.58, "the_same_with_no_atom_moved_eV": 6.71, "element_as": "O₂ molecules", "change_of_net_moment_muB": 0.0}, "ground_state": {"method": "r²SCAN", "program": "dft", "energy_above_hull_meV_per_atom": 66, "magnetic_order": "none"}, "notes_on_the_results": {"notes": ["Of the sites that DFT relaxed, the cheapest is O3.", "Relaxing moves the nearest atoms: 4 Sc by 0.06 Å outwards on average.", "The crystal's gap in r²SCAN is 4.05 eV, and the vacancy leaves 2.0 electrons in it, about 3.0 eV above the valence band.", "A learned potential (PET-OMat) gave DFT its first guesses, and found no other low minimum by pushing the atoms around this vacancy. Also relaxed: O1, 0.01 eV higher (its largest move is Sc's 0.07 Å and its highest filled level lies about 2.7 eV above the valence band); O4, 0.06 eV higher (its largest move is O's 0.16 Å and its highest filled level lies about 2.9 eV above the valence band); O5, 0.11 eV higher (its largest move is O's 0.06 Å and its highest filled level lies about 2.9 eV above the valence band); O2, 0.21 eV higher.", "The remaining notes are on the crystal's structure and ground state.", "The crystal lies 66 meV per atom above another structure of this formula, a measured one (COD 4501808) in space group Ia-3."]}, "run_times": {"this_property": ["The learned potential PET-OMat, relaxations of a supercell with a vacancy (89 atoms, 5 defect positions): 78 s on 16 vCPUs (Intel Xeon).", "r²SCAN relaxation in a fixed cell, 7 runs (8 k-points): from 34 s (89 atoms, 6 steps) to 2.0 min (89 atoms, 13 steps) on 16 vCPUs (AMD EPYC), summing to 8.2 min.", "r²SCAN single point, 21 runs (89 atoms): from 21 s (8 k-points) to 2.2 min (8 k-points, spin-polarised) on 16 vCPUs (AMD EPYC), summing to 18 min.", "r²SCAN single point, 2 runs (15 atoms): 8 s (48 k-points) and 16 s (108 k-points) on 4 vCPUs (AMD EPYC).", "Together these used 7.4 vCPU-hours.", "Its runs, timed or not, include those on the perfect crystal, but not any shared ones behind its element's energy."]}}